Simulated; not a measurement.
{"formula": "BaPdCr2O8", "space_group": "P-3", "property": "dielectric response", "method": {"name": "r²SCAN finite displacements for the vibrations and the Born charges, by forces and Berry phases, and HSE06 perturbation theory for the electronic permittivity, at 0 K, in its magnetic order", "program": "dft", "known_error": "In our tests of this method on magnetic insulators in which HSE06 gave a value, most of them with a U, the electronic permittivity was typically 5% from the measured one (12 crystals, whose mean errors reached 10%), and the static one typically 7% (15, many measured at room temperature, whose mean errors reached 21%), but no tested crystal had a moment on a 4d or 5d metal."}, "notes": ["Perturbation theory here doesn't take r²SCAN with spin, so the electronic permittivity is HSE06's, on the same structure.", "The indices and the reflectance, at normal incidence, hold well below the gap and above the vibrations, and the polarisability is by Clausius and Mossotti's relation. A single permittivity is a mean over directions, and the single index and the reflectance follow from the mean electronic permittivity. The principal indices are listed lowest first, and the birefringence is their spread.", "Tensors have x along a and y in the plane of a and b, and a Born tensor is that of the atom at its site's listed position, with a row for each direction of the field. An element's sites are numbered in the structure's order.", "The listed frequencies are harmonic, at Γ and transverse, with each degenerate set given once. Stability away from Γ wasn't calculated.", "The remaining notes are on the crystal's structure and ground state.", "r²SCAN can choose the wrong magnetic order, or give one to a crystal that really has none."], "caution": "Some of these results are doubtful; see the notes after them.", "structure": {"cell": {"a": 5.247, "c": 7.489}, "sites": [["Ba", "1a", 0, 0, 0], ["Pd", "1b", 0, 0, 0.5], ["Cr", "2d", "1/3", "2/3", 0.2526], ["O", "2d", "1/3", "2/3", 0.0343], ["O", "6g", 0.0697, 0.3399, 0.3181]], "relaxed_in": "r²SCAN", "starting_structure": "a calculated one from the Alexandria database"}, "values": {"static_permittivity": 9.51, "electronic_permittivity": 4.51, "ionic_permittivity": 4.99, "refractive_index": 2.12, "principal_refractive_indices": [2.0, 2.184, 2.184], "birefringence": 0.183, "reflectance_below_the_gap": 0.13, "electronic_polarisability_Å3_per_formula_unit": 23.0, "static_permittivity_tensor": [[10.7, 0, 0], [0, 10.7, 0], [0, 0, 7.09]], "electronic_permittivity_tensor": [[4.77, 0, 0], [0, 4.77, 0], [0, 0, 4.0]], "born_charges_e": [{"site": "Ba", "mean": 2.96, "tensor": [[2.83, 0.14, 0], [-0.14, 2.83, 0], [0, 0, 3.22]]}, {"site": "Pd", "mean": 2.07, "tensor": [[2.2, 0.27, 0], [-0.27, 2.2, 0], [0, 0, 1.79]]}, {"site": "Cr", "mean": 3.73, "tensor": [[4.09, -1.14, 0], [1.14, 4.09, 0], [0, 0, 3.01]]}, {"site": "O1", "mean": -1.58, "tensor": [[-0.79, 0.09, 0], [-0.09, -0.79, 0], [0, 0, -3.17]]}, {"site": "O2", "mean": -1.55, "tensor": [[-0.48, -0.22, 0.11], [-0.79, -3.39, 0.8], [0.07, 0.37, -0.78]]}], "infrared_active_frequencies_cm-1": [75, 123, 127, 163, 211, 278, 358, 391, 431, 868, 874, 907], "permittivity_that_each_adds": [2.2, 0.64, 0.33, 0.11, 0.66, 0.06, 0.02, 0.02, 0.0, 0.74, 0.01, 0.19], "other_optical_frequencies_cm-1": [95, 131, 181, 237, 362, 387, 429, 866, 884, 952], "highest_polar_longitudinal_frequency_cm-1": 972}, "ground_state": {"method": "r²SCAN", "program": "dft", "energy_above_hull_meV_per_atom": 40, "magnetic_order": "ferromagnetic", "kind_of_order_is_decided_in_this_method": false}, "notes_on_the_results": {"notes": ["Of the 4.99 that the ions add to the mean permittivity, 2.20 comes from the vibration at 75 cm⁻¹ (kinetic energy 68% Ba, 14% Pd and 13% O), 0.74 from that at 868 cm⁻¹ (67% O and 33% Cr) and 0.66 from that at 211 cm⁻¹ (53% Pd, 35% O and 12% Cr). The polar vibrations' mean frequency, weighted by what each adds and taken over inverse squares, is 103 cm⁻¹.", "The lowest optical vibration's kinetic energy is 68% Ba, 14% Pd and 13% O, and the highest one's 69% O and 31% Cr.", "Where the gap without exact exchange is narrow or closed, as it is here, HSE06's electronic permittivity can be far off.", "The structure's symmetry forbids piezoelectricity.", "For comparison, the crystal was relaxed again and calculated wholly in PBEsol, with a U of 2.8 eV on Cr and 3.5 eV on Pd. Its volume there is 0.8% larger. Its gap on the k-mesh is then 1.37 eV. That gives a mean electronic permittivity of 5.18 and a static one of 11.6, with the lowest vibration at 58 cm⁻¹. That relaxation, and any run in PBEsol with phonons or Berry phases, count in this record's times, but not in its values.", "The remaining notes are on the crystal's structure and ground state.", "The magnetic order is undecided, since the lowest states are too close to rank with confidence.", "The gap depends on the order: in r²SCAN and on the same k-points, another state, with opposed spins and no net moment, has a gap that is 0.06 eV wider.", "Without a U, the gap in r²SCAN of a compound with moments on an open d shell can be several times too narrow."]}, "run_times": {"this_property": ["r²SCAN finite-difference Γ-point phonons with their ground state (12 atoms, 81 k-points, spin-polarised): 2.1 min on 16 vCPUs (Intel Xeon).", "r²SCAN single point with Berry-phase polarisation (12 atoms, 144 k-points, spin-polarised): 18 s on 4 vCPUs (Intel Xeon).", "r²SCAN single point with Berry-phase polarisation, 12 runs (12 atoms, 144 k-points, spin-polarised): 9 to 55 s each on 16 vCPUs, summing to 4.9 min.", "HSE06 single point (12 atoms, 24 k-points, spin-polarised): 39 s on 16 vCPUs (Intel Xeon).", "HSE06 DFPT permittivity and Born charges with their ground state (12 atoms, 24 k-points, further k-points of its own for the field's response, spin-polarised): 97 s on 16 vCPUs (AMD EPYC).", "PBEsol+U single point, 2 runs (12 atoms, spin-polarised): 8 s (48 k-points) and 18 s (192 k-points) on 4 vCPUs (Intel Xeon).", "PBEsol+U relaxation (12 atoms, 48 k-points, spin-polarised, 8 steps): 17 s on 4 vCPUs (Intel Xeon).", "PBEsol+U single point with band energies (12 atoms, 192 k-points, bands at 70 k-points, spin-polarised): 6 s on 16 vCPUs (AMD EPYC).", "PBEsol+U single point with band energies, 2 runs (12 atoms, 192 k-points, spin-polarised): 15 s (bands at 21 k-points) and 29 s (bands at 31 k-points) on 4 vCPUs (Intel Xeon).", "PBEsol+U DFPT Γ-point phonons, permittivity and Born charges with their ground state (12 atoms, 81 k-points, further k-points of its own for the field's response, spin-polarised): 82 s on 16 vCPUs (Intel Xeon).", "Together these used 3.0 vCPU-hours."]}}